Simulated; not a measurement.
{"formula": "Y3CuSiS7", "space_group": "P6_3", "property": "large polarons", "method": {"name": "r²SCAN, by Fröhlich's model and Feynman's solution of it, from the band masses, the Born charges and the vibrations at Γ", "program": "dft", "known_error": "In our tests on six simple semiconductors and halides, the electrons' coupling lay within 20% of the value that follows from measurements in five (listed by Devreese, arXiv:cond-mat/0004497) and was half of it in CuCl (whose measured phonon we took from memory), and holes, edges of d or f bands and compounds of Pb, Bi or Po weren't tested."}, "notes": ["Masses are in electron masses, at the polar phonons' energy from each band edge, and α is the Fröhlich coupling. The model leaves out short-range forces, which can trap a carrier whatever its α.", "Here k is in the reciprocal vectors of the cell that is given.", "The remaining notes are on the crystal's structure and ground state.", "r²SCAN puts Cu's and Ag's filled d levels too high, so such a compound's gap is typically 0.6 to 1.1 eV too narrow, and can close."], "structure": {"cell": {"a": 9.887, "c": 5.704}, "sites": [["Y", "6c", 0.1291, 0.3574, 0], ["Cu", "2a", 0, 0, 0.4558], ["Si", "2b", "1/3", "2/3", 0.5892], ["S", "2b", "1/3", "2/3", 0.2209], ["S", "6c", 0.0941, 0.2565, 0.4713], ["S", "6c", 0.1072, 0.5835, 0.7375]], "relaxed_in": "r²SCAN", "starting_structure": "a calculated one from the Materials Project"}, "values": {"electron_frohlich_coupling": 1.45, "electron_polaron_binding_meV": 51, "electron_polaron_mass_m_e": 1.0, "hole_frohlich_coupling": 1.9, "hole_polaron_binding_meV": 66, "hole_polaron_mass_m_e": 1.8, "mean_longitudinal_polar_phonon_meV": 34}, "ground_state": {"method": "r²SCAN", "program": "dft", "energy_above_hull_meV_per_atom": 0, "magnetic_order": "none"}, "notes_on_the_results": {"notes": ["ε∞ is 6.84 and ε₀ is 15.3, and 1/ε∞ − 1/ε₀, as a mean over directions, is 0.0807. The longitudinal polar modes that screen most lie between 22 and 64 meV.", "Electrons, at K: the conductivity mass is 0.78, and α uses ⟨√m⟩² = 0.78. Summed over the polar modes, α is 1.45, and with a mean phonon of 34 meV the length √(ħ/2mω) is 12.0 Å. The polaron is bound by 50.7 meV, and its mass is 1.0.", "Holes, at a point near k = (0, 0, 0.29): the conductivity mass is 1.2, and α uses ⟨√m⟩² = 1.3. Summed over the polar modes, α is 1.90, and with a mean phonon of 34 meV the length √(ħ/2mω) is 9.4 Å. The polaron is bound by 66.0 meV, and its mass is 1.8. By direction and band, the masses run from about 0.87 to 3.1 or more, so one mass stands for them only roughly."]}, "run_times": {"this_property": ["r²SCAN DFPT Γ-point phonons, permittivity and Born charges with their ground state (24 atoms, 45 k-points, further k-points of its own for the field's response): 1.9 min on 16 vCPUs (AMD EPYC).", "r²SCAN single point with band energies, 2 runs (24 atoms, 36 k-points): 28 s (bands at 71 k-points) and 31 s (bands at 64 k-points) on 16 vCPUs (AMD EPYC).", "r²SCAN single point with band energies, 2 runs (24 atoms, 36 k-points, bands at 1 k-point): 20 to 30 s each on 4 vCPUs (AMD EPYC).", "Together these used 49 vCPU-minutes."]}}